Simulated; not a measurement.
{"formula": "Au0.492Rh0.508", "space_group": "Fm-3m", "property": "random alloy", "of": {"alloy": "Au1-xRhx", "x": 0.508}, "method": {"name": "r²SCAN on a special quasirandom cell of 63 atoms, at 0 K and without the entropy of mixing", "program": "The DFT code, and icet 4.0 for the arrangement", "known_error": "In our tests on six alloys of two metals, the mixing energy missed the measured or fitted one by 17 meV per atom on average, and by 48 in Cu–Au."}, "notes": ["Neither end member was found to have moments, and the cell was calculated without spin.", "The distances are means over each shared site's 12 nearest atoms.", "The formation energy is relative to fcc Rh and fcc Au.", "Our list of phases has no other structure of this formula, so none was compared."], "values": {"mixing_energy_meV_per_atom": 164.5, "interaction_parameter_eV_per_shared_site": 0.658, "formation_energy_eV_per_atom": 0.165, "density_g_per_cm3": 15.9, "volume_Å3_per_atom": 15.58, "volume_above_vegards_law_percent": 0.4, "mean_nearest_neighbour_distances_Å": {"Au–Au": 2.83, "Au–Rh": 2.82, "Rh–Rh": 2.74}}, "structure": {"cell": {"a": 3.964}, "sites": [[{"Au": 0.492, "Rh": 0.508}, "4a", 0, 0, 0]], "relaxed_in": "r²SCAN", "starting_structure": "one between the relaxed Au and Rh, both begun in the structure of Au, which is a measured one from the Crystallography Open Database"}, "ground_state": {"method": "r²SCAN", "program": "dft", "energy_above_hull_meV_per_atom": 165}, "notes_on_the_results": {"notes": ["The mixing energy takes the end members on their usual meshes, and would be 165.9 meV per atom with them on the cell's own k-points. In our tests on small cells of metals, the k-points left errors of up to 4 meV per atom in the mixing energy.", "The structure is the supercell's average, in Au's symmetry, and the atoms lie up to 0.18 Å from its sites. A learned potential took the relaxation's first steps, and DFT finished it."]}, "run_times": {"this_property": ["r²SCAN single point, 11 runs: from 1 s (1 atom, 14×14×14 k-mesh, light settings) to 26 s (1 atom, 7,560 k-points) on 4 vCPUs, summing to 78 s.", "r²SCAN single point (63 atoms, 120 k-points): 59 min on 16 vCPUs (AMD EPYC).", "r²SCAN relaxation, 7 runs (1 atom): from 1 s (14×14×14 k-mesh, 2 steps) to 22 s (12×12×12 k-mesh, spin-polarised, 9 steps) on 4 vCPUs, summing to 64 s.", "r²SCAN relaxation (63 atoms, 48 k-points, 6 steps): 44 min on 16 vCPUs (AMD EPYC).", "r²SCAN single point with band energies, 2 runs (1 atom): 2 s (14×14×14 k-mesh, bands at 332 k-points) and 3 s (15×15×15 k-mesh, bands at 413 k-points) on 4 vCPUs.", "r²SCAN single point with density of states (1 atom, 20×20×20 k-mesh): 2 s on 4 vCPUs (Intel Xeon).", "r²SCAN+SOC single point with density of states (1 atom, 20×20×20 k-mesh): 10 s on 4 vCPUs (Intel Xeon).", "The learned potential PET-MAD, first guess at the structure, which DFT may not use (1 atom): 11 s on 4 vCPUs (AMD EPYC).", "The learned potential PET-MAD, relaxations of the shaken end members, with the choice of their supercell (63 atoms): 40 s on 4 vCPUs (AMD EPYC).", "icet and the learned potential PET-MAD, search for a special quasirandom structure, and its relaxation to start DFT from (63 atoms): 40 s on 4 vCPUs (AMD EPYC).", "Together these used 28 vCPU-hours.", "Of these, the runs added for a random alloy's supercell used 28 vCPU-hours.", "Its runs, timed or not, include those on its pure end members."]}}